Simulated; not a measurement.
{"formula": "TiFe4Al8", "space_group": "I4/mmm", "property": "magnetic moments under pressure", "method": {"name": "r²SCAN, from cells of slightly less and more volume with the shape and atoms relaxed, at 0 K", "program": "dft", "known_error": "In our tests of r²SCAN on three strongly magnetic metals, the net moment's fall with pressure was within 12% of the measured one in two of them, but three times too small in YFe₂, and in 29 crystals whose d ln m/d ln V was 1 or more, another meta-GGA found no magnetic order in half, and typically differed by a factor of two in the rest."}, "notes": ["The remaining notes are on the crystal's structure and ground state.", "r²SCAN can give a metal moments that are too large, or that the real one lacks, and can choose the wrong order."], "values": {"log_moment_slope_with_log_volume": 1.84, "hydrostatic_bulk_modulus_GPa": 125}, "structure": {"cell": {"a": 8.538, "c": 4.941}, "sites": [["Ti", "2a", 0, 0, 0], ["Fe", "8f", 0.25, 0.25, 0.25], ["Al", "8i", 0.3337, 0, 0], ["Al", "8j", 0.2845, 0.5, 0]], "relaxed_in": "r²SCAN", "starting_structure": "a guess, made by putting other elements into another crystal's structure, and relaxing or resizing it with learned potentials"}, "ground_state": {"method": "r²SCAN", "program": "dft", "energy_above_hull_meV_per_atom": 0, "magnetic_order": "ferrimagnetic"}, "notes_on_the_results": {"notes": ["With 2% less and more volume (steps of 0.02 in ln V), and the shape and atoms relaxed, in the same magnetic order, the pressure changes by +2.61 and −2.38 GPa, which is a bulk modulus of 125 GPa. Each 1% of volume changes a by 0.34% and c by 0.33%.", "The integral of the spin density's size, which is 0.77 μB per atom, changes by −3.64% when squeezed and by +3.72% when stretched, so d ln m/d ln V is 1.84. The net moment changes by −0.101 and +0.089 μB per formula unit."]}, "run_times": {"this_property": ["r²SCAN relaxation in a fixed cell, 5 runs (13 atoms, 500 k-points, spin-polarised): from 13 s to 22 s (both of those: 3 steps) on 16 vCPUs (AMD EPYC), summing to 88 s."]}}